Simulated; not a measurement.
{"formula": "Cs2NaMnO4", "space_group": "P2_1/m", "property": "band gap", "method": {"name": "HSE06, without phonons or spin–orbit coupling", "program": "dft", "known_error": "In our tests on 44 magnetic insulators of 3d metals, HSE06 missed the measured gap, mostly an edge of absorption, by 0.7 eV on average, and was usually too wide."}, "notes": ["The least direct gap is taken within one spin.", "HSE06's band edges were sought on its k-mesh, at points where the ground state's bands lie at or near their edges, and where its own levels pointed to a narrower gap. So a place that symmetry doesn't fix is usually taken from those bands, and is only rough.", "Excitations within a partly filled d shell can absorb light far below this gap.", "Coordinates of k are in the reciprocal axes of the conventional cell.", "The remaining notes are on the crystal's structure and ground state.", "r²SCAN+U can choose the wrong magnetic order, or give one to a crystal that really has none."], "caution": "The crystal's structure or ground state is in some doubt; see the notes after the results.", "values": {"band_gap_eV": 3.58, "gap_type": "indirect, but nearly direct", "valence_top_at": "zone-boundary point k = (0.5, 0, 0)", "conduction_bottom_at": "near k = (0.33, 0, 0.25)", "least_direct_gap_eV": 3.6, "least_direct_gap_at": "zone-boundary point k = (0.5, 0, 0)", "sizes_of_the_largest_moments_within_atomic_spheres_μB": {"Mn": 1.56}}, "structure": {"cell": {"a": 6.035, "b": 6.133, "c": 8.253, "beta": 92.79}, "sites": [["Cs", "2e", 0.1503, 0.25, 0.182], ["Cs", "2e", 0.6993, 0.25, 0.4904], ["Na", "2e", 0.6287, 0.25, 0.973], ["Mn", "2e", 0.2071, 0.25, 0.7589], ["O", "2e", 0.199, 0.25, 0.5545], ["O", "2e", 0.9451, 0.25, 0.8253], ["O", "4f", 0.3468, 0.0276, 0.8332]], "relaxed_in": "r²SCAN+U (U = 1.7 eV on Mn)", "starting_structure": "a guess, made by putting other elements into another crystal's structure, and relaxing or resizing it with learned potentials"}, "ground_state": {"method": "r²SCAN+U", "program": "dft", "energy_above_hull_meV_per_atom": 0, "band_gap_eV": 2.19, "magnetic_order": "ferromagnetic", "kind_of_order_is_decided_in_this_method": false}, "notes_on_the_results": {"notes": ["At their nearest, the two edges' k-points lie 0.25 Å⁻¹ apart.", "Both edges belong to the majority spin.", "The remaining notes are on the crystal's structure and ground state.", "The magnetic order is undecided, since the lowest states are too close to rank with confidence.", "The gap depends on the order: in r²SCAN+U and on the same k-points, another state, with opposed spins and no net moment, has a gap that is 0.14 eV wider."]}, "run_times": {"this_property": ["HSE06 single point with band energies (16 atoms, 24 k-points, bands at 5 k-points, spin-polarised): 49 s on 16 vCPUs (Intel Xeon)."]}}